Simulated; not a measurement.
{"formula": "C4H4F3LiO6S", "space_group": "P2_1/c", "property": "electric field gradients and quadrupole couplings", "method": {"name": "r²SCAN+rVV10", "program": "dft", "known_error": "In our tests on 74 crystals, 83 quadrupole couplings of various elements lay typically 10% from the measured ones, and within 25% four times in five, though small ones can be far off."}, "notes": ["The gradients are for atoms at rest. Vzz is the tensor's principal value of largest size. A coupling is the size of eQVzz/h, for the isotope's tabulated quadrupole moment Q (Stone, IAEA, INDC(NDS)-0833, 2021). A site's number counts its element's sites in the structure's order.", "Our tests had no ²H. Where water or a CH₃, NH₃ or NH₄ group turns, a measured coupling is an average, and can be far smaller.", "The remaining notes are on the crystal's structure and ground state.", "The gap in r²SCAN+rVV10 is typically 20 to 30% too narrow, by our tests."], "values": {"sites": {"Li": {"Vzz_1e21_V_per_m2": -0.075, "asymmetry": 0.43, "Vzz_axis": "at 24° to its shortest bond (to O)", "isotope": "7Li", "quadrupole_coupling_size_MHz": 0.072, "highest_NQR_line_MHz": 0.037}, "H1": {"Vzz_1e21_V_per_m2": 2.73, "asymmetry": 0.06, "isotope": "2H", "quadrupole_coupling_size_MHz": 0.189, "highest_NQR_line_MHz": 0.145}, "H2": {"Vzz_1e21_V_per_m2": 2.73, "asymmetry": 0.07, "isotope": "2H", "quadrupole_coupling_size_MHz": 0.189, "highest_NQR_line_MHz": 0.145}, "H3": {"Vzz_1e21_V_per_m2": 2.66, "asymmetry": 0.07, "isotope": "2H", "quadrupole_coupling_size_MHz": 0.184, "highest_NQR_line_MHz": 0.141}, "H4": {"Vzz_1e21_V_per_m2": 2.73, "asymmetry": 0.07, "isotope": "2H", "quadrupole_coupling_size_MHz": 0.189, "highest_NQR_line_MHz": 0.145}, "C1": {"Vzz_1e21_V_per_m2": -3.53, "asymmetry": 0.02}, "C2": {"Vzz_1e21_V_per_m2": -2.56, "asymmetry": 0.71}, "C3": {"Vzz_1e21_V_per_m2": 5.28, "asymmetry": 0.25}, "C4": {"Vzz_1e21_V_per_m2": 5.33, "asymmetry": 0.3}, "O1": {"Vzz_1e21_V_per_m2": 12.2, "asymmetry": 0.28, "isotope": "17O", "quadrupole_coupling_size_MHz": 7.53, "highest_NQR_line_MHz": 2.22}, "O2": {"Vzz_1e21_V_per_m2": 12.2, "asymmetry": 0.22, "isotope": "17O", "quadrupole_coupling_size_MHz": 7.54, "highest_NQR_line_MHz": 2.24}, "O3": {"Vzz_1e21_V_per_m2": -12.3, "asymmetry": 0.72, "isotope": "17O", "quadrupole_coupling_size_MHz": 7.62, "highest_NQR_line_MHz": 2.11}, "O4": {"Vzz_1e21_V_per_m2": 15.5, "asymmetry": 0.62, "isotope": "17O", "quadrupole_coupling_size_MHz": 9.6, "highest_NQR_line_MHz": 2.71}, "O5": {"Vzz_1e21_V_per_m2": 12.1, "asymmetry": 0.27, "isotope": "17O", "quadrupole_coupling_size_MHz": 7.5, "highest_NQR_line_MHz": 2.22}, "O6": {"Vzz_1e21_V_per_m2": 15.6, "asymmetry": 0.58, "isotope": "17O", "quadrupole_coupling_size_MHz": 9.63, "highest_NQR_line_MHz": 2.73}, "S": {"Vzz_1e21_V_per_m2": 0.84, "asymmetry": 0.25, "isotope": "33S", "quadrupole_coupling_size_MHz": 1.4, "highest_NQR_line_MHz": 0.709}, "F1": {"Vzz_1e21_V_per_m2": 27.5, "asymmetry": 0.02}, "F2": {"Vzz_1e21_V_per_m2": 27.3, "asymmetry": 0.02}, "F3": {"Vzz_1e21_V_per_m2": 27.5, "asymmetry": 0.01}}}, "structure": {"cell": {"a": 5.084, "b": 10.403, "c": 16.215, "beta": 108.21}, "sites": [["Li", "4e", 0.1205, 0.0913, 0.4053], ["H", "4e", 0.2639, -0.0031, 0.7435], ["H", "4e", 0.2527, 0.6464, 0.7682], ["H", "4e", 0.4292, 0.1245, 0.6459], ["H", "4e", 0.4312, 0.5318, 0.6696], ["C", "4e", 0.1808, 0.6658, 0.4596], ["C", "4e", 0.2916, 0.2175, 0.2785], ["C", "4e", 0.4086, 0.0719, 0.7753], ["C", "4e", 0.4771, 0.6493, 0.7861], ["O", "4e", 0.0917, 0.5913, 0.926], ["O", "4e", 0.2073, 0.662, 0.0777], ["O", "4e", 0.1928, 0.1198, 0.2976], ["O", "4e", 0.2564, 0.1667, 0.8081], ["O", "4e", 0.4367, 0.1576, 0.4941], ["O", "4e", 0.4426, 0.2195, 0.2254], ["S", "4e", 0.2706, 0.668, 0.9963], ["F", "4e", 0.0864, 0.144, 0.0521], ["F", "4e", 0.232, 0.6446, 0.3848], ["F", "4e", 0.3311, 0.5845, 0.5192]], "relaxed_in": "r²SCAN+rVV10", "starting_structure": "a measured one from the Crystallography Open Database"}, "ground_state": {"method": "r²SCAN+rVV10", "program": "dft", "energy_above_hull_meV_per_atom": 248, "magnetic_order": "none"}, "run_times": {"this_property": ["r²SCAN+rVV10 single point with electric field gradients (76 atoms, 48 k-points): 25 s on 16 vCPUs (AMD EPYC)."]}}